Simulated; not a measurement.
{"material": "amorphous In₂O₃", "defect": "Hf in place of In", "method": "These results are calculated by density functional theory, in the hybrid HSE06 unless a key names another functional. The film is modelled by 6 periodic cells, with no surface, which were chosen from 8 for a low energy and a wide gap. First the learned potential PET-MAD-S 1.6 quenched them from the melt at about 60 K/ps, with springs to keep hot anions from pairing. r²SCAN then aged each by keeping whichever of over 100 local disturbances lowered it, and r²SCAN+rVV10 relaxed it to zero stress. Plain r²SCAN then relaxed its atoms once more. Each site is a random In atom of a cell. The film only relaxes about the defect, and isn't melted or annealed with it, so an impurity that was there during growth may be bonded otherwise. Our plane-wave PAW DFT code relaxed each charge at fixed volume and spin, first in r²SCAN (500 eV) from distorted starts and from the neighbouring charges' structures, and then in HSE06 (450 eV) from the best of those, at the k-point (¼, ¼, ¼), with Γ too for the band edges. Spin–orbit coupling and zero-point motion are left out. Charged cells have Kumagai and Oba's correction, and vertical levels that of Gake et al., both in our own code, with the film's dielectric constants from perturbation theory in r²SCAN, at Γ in one to three of its cells.", "known_error": "In our tests, mostly on vacancies, H and main-group guests in oxides and nitrides, a site's thermodynamic level in HSE06 moved by 0.05 eV in VASP at the same structures (root mean square), by 0.2 in a cell four times as large, and by 0.2 with 60% more starts, which moved a mean of six sites by 0.1. Most hardly moved, and a few by 1 eV or more. Those starts moved HSE06's vertical levels by 0.4 eV, and formation energies in both HSE06 and r²SCAN by 0.2, apart from two sites in Si₃N₄. Where we compared them, HSE06's gaps of such cells lay from about 1.5 eV under measured ones (SiO₂ and AlN) to about 1 over (Nb₂O₅), so whether a level near an edge is in a real film's gap isn't settled.", "check_against_measurements": "In HSE06, eleven vertical levels in amorphous oxides were 0.9 eV from measured absorption, photoemission and detrapping energies (root mean square), which misses our bar of 0.6, though an absorption also has the attraction that these leave out. The error in a change was 1.2 eV, against 2.1 for predicting none. HSE06's thermodynamic levels in two silicate glasses failed against redox potentials in melts: under 80% of pairs were in order, and changes were worse than predicting none. A melt compensates each charge and these cells don't, and the errors follow the defect's charge, by about 1 eV for each unit.", "definitions": "A level is the Fermi level at which two relaxed charges are equal in energy, whatever barrier lies between them. A vertical level keeps the atoms of its first charge, and has no attraction between electron and hole. Each method's edges are its own highest filled and lowest empty levels of the same cell with nothing added. They can be tail states, and they and the film's own traps can lie on the miscoordinated atoms that a fast quench leaves. U is the level at which a charge gains an electron less that at which it loses one. It is given only at sites where every carrier is on or beside the defect, and the spin on the Hf changes in both steps with no bond between anions made or broken, so its mean needn't be the difference of the mean levels. A carrier counts as spread if under about half of it lies in a sphere of 15 atoms' volume. So small a cell can't hold a shallow, hydrogen-like state. A state with no unpaired electron is spin-restricted. Each method has its own state of each charge, which is the lowest that it found, except that one with a spread carrier has to be 0.7 eV lower to count, and one with a carrier trapped elsewhere 0.5 eV. Charges that weren't tried can be lower, as the film itself can trap further carriers. A bond is any contact within 0.45 Å of the covalent radii's sum that no third atom bridges at over 80°. Formation energies have the Fermi level at the method's own valence edge, and exchange atoms with hcp Hf and tetragonal In. They leave out what the glass itself gained, where undoing the defect shows a gain. If the Hf held all the change, its formal valence would be the charge plus 3. An atom's spin or share is that in its Voronoi cell.", "charges_tried": ["+1", "0", "−1"], "site": "2 of 6", "place_angstrom": [9.26, 10.92, 3.19], "bonds_of_the_In_that_was_there_in_r2scan": "O at 2.04, O at 2.10, O at 2.12, O at 2.19, O at 2.21 Å", "the_host_cells_atoms_by_number_of_bonds_in_r2scan": {"In": {"5": 19, "6": 22, "7": 1}, "O": {"3": 18, "4": 45}}, "structure_before_relaxing_made_from_the_r2scan_host": {"lattice_angstrom": [[11.011, 0.068, -0.165], [0.068, 11.144, -0.133], [-0.165, -0.133, 11.095]], "positions_angstrom": {"In1": [7.03, -0.02, 6.07], "In2": [4.35, 1.04, 2.38], "In3": [1.5, 3.74, 6.11], "In4": [4.07, 0.59, 5.66], "In5": [9.76, 1.9, 5.85], "In6": [2.06, 3.99, 1.46], "In7": [8.96, 6.76, 9.19], "In8": [4.43, 3.68, 4.16], "In9": [1.28, 1.37, 3.25], "In10": [10.32, 9.56, 10.02], "In11": [4.22, 0.92, 9.65], "In12": [7.34, 2.62, 3.41], "In13": [8.69, 1.76, 9.04], "In14": [-0.02, 4.13, 9.11], "In15": [7.25, 8.34, 1.1], "In16": [4.7, 8.83, 3.57], "In17": [3.18, 4.11, 9.5], "In18": [10.09, 4.4, 3.82], "In19": [7.63, 0.73, 0.72], "In20": [4.25, 5.98, 6.35], "In21": [1.49, 9.85, 4.96], "In22": [9.9, 9.94, 6.85], "In23": [6.92, 6.03, 3.45], "In24": [5.56, 6.45, 9.33], "In25": [1.92, 6.56, 4.07], "In26": [0.68, 6.75, 7.15], "In27": [6.13, 3.58, 0.26], "In28": [6.62, 7.95, 6.31], "In29": [1.81, 6.92, 10.54], "In30": [5.74, 3.12, 7.5], "In31": [9.79, 3.22, 0.81], "In32": [9.64, 7.81, 4.27], "In33": [10.13, 6.5, 1.19], "In34": [7.06, 9.64, 9.37], "In35": [8.12, 4.97, 6.66], "In36": [1.24, 9.05, 1.87], "In37": [1.43, 0.95, 7.62], "In38": [1.14, 0.89, 10.77], "In39": [4.53, 5.98, 1.22], "In40": [3.15, 8.77, 7.74], "In41": [4.33, 9.76, 0.11], "O42": [5.11, 10.19, 2.05], "O43": [9.52, 5.24, 10.54], "O44": [8.65, 11.01, 9.92], "O45": [2.85, 0.16, 3.95], "O46": [2.54, 7.28, 6.13], "O47": [4.61, 4.86, 8.09], "O48": [2.59, 8.57, 3.64], "O49": [8.52, 7.2, 2.42], "O50": [8.08, 10.14, 1.71], "O51": [0.18, 7.49, 3.02], "O52": [2.35, 1.99, 9.32], "O53": [7.79, 3.33, 7.94], "O54": [5.53, 1.05, 7.16], "O55": [5.88, -0.08, 10.57], "O56": [8.72, 9.61, 4.87], "O57": [3.71, 6.19, 10.29], "O58": [3.35, 0.65, 0.51], "O59": [6.16, 1.99, 1.69], "O60": [5.39, 7.1, 4.83], "O61": [9.91, 8.45, 8.28], "O62": [7.83, 2.53, 10.87], "O63": [9.98, 5.62, 7.68], "O64": [8.27, 4.38, 2.69], "O65": [6.4, 5.63, 0.02], "O66": [8.12, 6.62, 5.2], "O67": [0.27, 2.66, 4.56], "O68": [1.69, 4.87, 7.91], "O69": [3.0, 2.7, 2.93], "O70": [0.55, 10.55, 0.57], "O71": [0.06, 2.7, 7.42], "O72": [5.48, 9.96, 5.2], "O73": [7.41, 9.51, 7.35], "O74": [1.59, 7.82, 8.71], "O75": [5.72, 7.46, 2.23], "O76": [2.99, 4.85, 5.04], "O77": [5.36, 1.8, 4.26], "O78": [8.74, 3.63, 5.21], "O79": [0.32, 10.54, 3.27], "O80": [2.81, 2.13, 6.41], "O81": [2.68, 5.85, 2.25], "O82": [4.92, 7.66, 7.63], "O83": [0.08, 0.13, 6.09], "O84": [0.31, 5.56, 5.18], "O85": [8.73, 0.65, 7.25], "O86": [5.87, 4.4, 5.75], "O87": [5.76, 8.32, 10.48], "O88": [10.94, 4.69, 1.92], "O89": [8.12, 1.07, 4.62], "O90": [10.43, 2.46, 10.0], "O91": [9.04, 1.66, 2.17], "O92": [0.21, 7.83, 0.25], "O93": [3.97, 3.93, 0.47], "O94": [3.68, 10.12, 9.2], "O95": [0.08, 8.41, 5.86], "O96": [0.82, 2.22, 1.38], "O97": [8.41, 8.28, 10.51], "O98": [1.36, 4.76, 10.62], "O99": [7.26, 6.47, 7.96], "O100": [0.39, 10.95, 8.88], "O101": [2.91, 8.42, 0.78], "O102": [5.14, 2.74, 9.5], "O103": [5.55, 4.65, 2.72], "O104": [2.72, 10.44, 6.56], "Hf105": [9.26, 10.92, 3.19]}}, "gap_in_hse06_ev": 2.09, "gap_in_r2scan_ev": 1.08, "levels": [{"charges": "+1/0", "above_valence_edge_in_hse06_ev": null, "below_conduction_edge_in_hse06_ev": null, "notes_on_hse06": ["Here there is no value, as a carrier is spread over the cell at charge 0."]}, {"charges": "0/−1", "above_valence_edge_in_hse06_ev": null, "below_conduction_edge_in_hse06_ev": null, "notes_on_hse06": ["Here there is no value, as a carrier is spread over the cell at charge 0 and −1."]}], "states_in_hse06": [{"charge": "+1", "unpaired_electrons": 0, "lowest_of_the_charges_tried_at_fermi_levels": "throughout the gap", "formation_energy_in_r2scan_ev": -6.92, "correction_included_in_hse06_ev": 0.21, "bonds_of_the_added_Hf": "O at 1.97, O at 2.03, O at 2.04, O at 2.06, O at 2.08 Å", "unpaired_electrons_tried_in_either_method": [0], "starts": {"HSE06": 1, "r²SCAN": 6}, "largest_force_ev_per_angstrom": 0.013, "relaxed_positions_of_atoms_that_moved_over_0.15_angstrom": {"In22": [10.0, 10.02, 6.94], "In23": [6.84, 6.16, 3.58], "O56": [8.75, 9.66, 4.69], "O64": [8.59, 4.07, 2.4], "O81": [2.87, 5.78, 2.39], "O88": [11.11, 4.74, 1.91], "O91": [9.14, 1.4, 2.06], "O103": [5.89, 4.48, 2.92]}}, {"charge": "0", "unpaired_electrons": 1, "carriers": "some spread over the cell", "bonds_of_the_added_Hf": "O at 1.96, O at 2.02, O at 2.04, O at 2.08, O at 2.09 Å", "atoms_with_most_spin": [{"atom": "In32", "spin": 0.02, "from_the_added_atom_angstrom": 3.4, "bonds": "O at 2.11, O at 2.13, O at 2.13, O at 2.14, O at 2.26 Å"}], "unpaired_electrons_tried_in_either_method": [1], "starts": {"HSE06": 2, "r²SCAN": 8}, "largest_force_ev_per_angstrom": 0.015, "relaxed_positions_of_atoms_that_moved_over_0.15_angstrom": {"In15": [7.29, 8.19, 1.05], "In22": [9.77, 9.92, 6.74], "In23": [6.82, 6.16, 3.57], "O49": [8.52, 7.04, 2.42], "O56": [8.77, 9.61, 4.71], "O64": [8.59, 4.03, 2.38], "O81": [2.88, 5.77, 2.4], "O88": [11.11, 4.72, 1.89], "O91": [9.17, 1.36, 2.05], "O103": [5.9, 4.45, 2.93]}}, {"charge": "−1", "unpaired_electrons": 0, "carriers": "some spread over the cell", "bonds_of_the_added_Hf": "O at 1.96, O at 2.02, O at 2.04, O at 2.08, O at 2.08 Å", "unpaired_electrons_tried_in_either_method": [0, 2], "starts": {"HSE06": 2, "r²SCAN": 11}, "largest_force_ev_per_angstrom": 0.007, "relaxed_positions_of_atoms_that_moved_over_0.15_angstrom": {"In15": [7.28, 8.18, 1.05], "In22": [9.76, 9.92, 6.74], "In23": [6.82, 6.16, 3.57], "O49": [8.51, 7.03, 2.41], "O56": [8.77, 9.6, 4.7], "O64": [8.58, 4.02, 2.38], "O81": [2.87, 5.78, 2.39], "O88": [11.1, 4.72, 1.89], "O91": [9.18, 1.35, 2.04], "O103": [5.88, 4.46, 2.92]}}]}